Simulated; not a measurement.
{"formula": "ZnInGaSe3S", "space_group": "P1", "property": "Raman spectrum", "method": {"name": "harmonic modes at Γ, from force constants by displacements in r²SCAN+rVV10, and Born charges and Raman tensors by perturbation theory in r²SCAN, with Placzek's formula for a powder's areas at 532 nm and 300 K, off resonance", "program": "The DFT code, with our own scripts for the modes, their symmetries and their areas", "known_error": "In our tests on 40 insulators, half of 110 measured Raman lines were met within 1.4%, and nine in ten within 7%; the line of largest area was the one that is measured strongest in 8 of 10 crystals (whose spectra we took from memory), and no efficiency was set against a measured one."}, "notes": ["Strongest means of largest area. Widths aren't calculated, and a narrow line may stand taller.", "Only a few kinds of bond are examined in naming a mode's motion, so it may also stretch others.", "Stability away from Γ wasn't calculated.", "The remaining notes are on the crystal's structure and ground state.", "The gap in r²SCAN+rVV10 is typically 20 to 30% too narrow, by our tests."], "caution": "Some of these results are doubtful; see the notes after them.", "values": {"lines_allowed_by_symmetry": 18, "strongest_line_cm-1": 159, "strongest_line_percent_of_area": 33, "strongest_line_efficiency_1e-9_per_cm_per_sr": 1600, "total_efficiency_1e-9_per_cm_per_sr": 5000, "lines": [{"frequency_cm-1": 74, "symmetry": "A", "area_percent_of_strongest": 31, "kinetic_energy_and_motion": "Se 53%, In 26%"}, {"frequency_cm-1": 80, "symmetry": "A", "area_percent_of_strongest": 19, "kinetic_energy_and_motion": "Se 39%, In 27%, Zn 17%"}, {"frequency_cm-1": 82, "symmetry": "A", "area_percent_of_strongest": 18, "kinetic_energy_and_motion": "In 35%, Se 30%, Zn 22%"}, {"frequency_cm-1": 96, "symmetry": "A", "area_percent_of_strongest": 3, "kinetic_energy_and_motion": "Se 39%, Zn 27%, Ga 17%"}, {"frequency_cm-1": 102, "symmetry": "A", "area_percent_of_strongest": 5, "kinetic_energy_and_motion": "Zn 34%, Se 24%, In 18%"}, {"frequency_cm-1": 127, "symmetry": "A", "area_percent_of_strongest": 39, "kinetic_energy_and_motion": "Se 63%, Ga 32%"}, {"frequency_cm-1": 159, "symmetry": "A", "area_percent_of_strongest": 100, "kinetic_energy_and_motion": "Se 50%, S 28%"}, {"frequency_cm-1": 191, "symmetry": "A", "area_percent_of_strongest": 20, "kinetic_energy_and_motion": "Se 55%, Zn 37%"}, {"frequency_cm-1": 195, "symmetry": "A", "area_percent_of_strongest": 36, "kinetic_energy_and_motion": "Se 74%, Zn 18%"}, {"frequency_cm-1": 206, "symmetry": "A", "area_percent_of_strongest": 3, "kinetic_energy_and_motion": "Se 40%, Zn 36%, In 15%"}, {"frequency_cm-1": 209, "symmetry": "A", "area_percent_of_strongest": 3, "kinetic_energy_and_motion": "Se 72%, In 15%"}, {"frequency_cm-1": 212, "symmetry": "A", "area_percent_of_strongest": 3, "kinetic_energy_and_motion": "Se 62%, In 29%"}, {"frequency_cm-1": 224, "symmetry": "A", "area_percent_of_strongest": 5, "kinetic_energy_and_motion": "Se 66%, In 18%"}, {"frequency_cm-1": 230, "symmetry": "A", "area_percent_of_strongest": 3, "kinetic_energy_and_motion": "Ga 46%, Se 45%"}, {"frequency_cm-1": 248, "symmetry": "A", "area_percent_of_strongest": 6, "kinetic_energy_and_motion": "S 48%, Ga 19%, Zn 18%"}, {"frequency_cm-1": 253, "symmetry": "A", "area_percent_of_strongest": 1, "kinetic_energy_and_motion": "Ga 60%, Se 40%"}, {"frequency_cm-1": 312, "symmetry": "A", "area_percent_of_strongest": 11, "kinetic_energy_and_motion": "S 85%"}, {"frequency_cm-1": 330, "symmetry": "A", "area_percent_of_strongest": 1, "kinetic_energy_and_motion": "S 79%, Ga 19%; stretches Ga–S"}], "optical_modes_by_where_symmetry_allows_them": {"Raman and infrared": "18A"}, "mean_electronic_permittivity": 6.41}, "structure": {"cell": {"a": 5.647, "b": 5.648, "c": 6.715, "alpha": 65.14, "beta": 65.15, "gamma": 89.31}, "sites": [["Zn", "1a", 0, 0, 0], ["In", "1a", 0.5076, 0.4884, 0.004], ["Ga", "1a", 0.7571, 0.2443, 0.5103], ["Se", "1a", 0.1151, 0.0817, 0.2824], ["Se", "1a", 0.3762, 0.8862, 0.725], ["Se", "1a", 0.6166, 0.6255, 0.2828], ["S", "1a", 0.8935, 0.3619, 0.739]], "relaxed_in": "r²SCAN+rVV10", "starting_structure": "a calculated one from the Open Quantum Materials Database"}, "ground_state": {"method": "r²SCAN+rVV10", "program": "dft", "energy_above_hull_meV_per_atom": 12, "magnetic_order": "none"}, "notes_on_the_results": {"notes": ["In the vibration at 159 cm⁻¹, with the largest move of an atom taken as 0.1 Å, the first-order changes of length include +0.02 to +0.03 Å for Ga–Se (2.41 to 2.42 Å long), +0.03 to +0.05 Å for Zn–Se (2.45 to 2.46 Å long) and +0.01 to +0.03 Å for In–Se (2.59 Å long).", "For the three strongest lines, the sites with at least 15% of the kinetic energy are: Se2 (30%) and S (28%) in the A line at 159 cm⁻¹; Ga (32%), Se1 (31%) and Se3 (30%) in the A line at 127 cm⁻¹; Se1 (34%), Se2 (25%) and Zn (18%) in the A line at 195 cm⁻¹. An element's sites are numbered in the structure's order.", "With a least direct gap of only 1.90 eV in r²SCAN+rVV10, the Raman strengths are rough, and in our test a gap of 1.2 eV gave ZnO the wrong strongest line. They grow fast as a gap narrows, so any error in the gap shows in them, and a laser of 2.33 eV that is near the real gap, or above it, gives other strengths, by resonance.", "Polar modes are given at their transverse frequencies, with only the Raman area that is scattered within about 15 cm⁻¹ of those. Their longitudinal and oblique waves scatter at other frequencies, up to 352 cm⁻¹, and are left out of the lines, the total and the shares."]}, "run_times": {"this_property": ["r²SCAN+rVV10 finite-difference Γ-point phonons with their ground state (7 atoms, 100 k-points): 1.7 min on 16 vCPUs (AMD EPYC).", "r²SCAN DFPT permittivity and Born charges with their ground state (7 atoms, 100 k-points, further k-points of its own for the field's response): 54 s on 16 vCPUs (AMD EPYC).", "r²SCAN DFPT Raman tensors and χ⁽²⁾ with their ground state (7 atoms, 4×4×4 k-mesh, 294-point k-mesh for the density and further k-points of its own for the field's response): 7.5 min on 16 vCPUs (AMD EPYC).", "Together these used 2.7 vCPU-hours."]}}